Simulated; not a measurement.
{"formula": "MgGaAlO4", "space_group": "P4_122", "property": "dielectric response", "method": {"name": "r²SCAN perturbation theory, at 0 K", "program": "dft", "known_error": "In our tests against measurements, in r²SCAN, electronic permittivities of main-group and closed-shell compounds were typically 4% too high (65 crystals), and static ones under 20 were 4% off (85, mostly measured at room temperature)."}, "notes": ["The indices and the reflectance, at normal incidence, hold well below the gap and above the vibrations, and the polarisability is by Clausius and Mossotti's relation.", "Tensors have x along a and y in the plane of a and b, and a Born tensor is that of the atom at its site's listed position, with a row for each direction of the field. An element's sites are numbered in the structure's order.", "The listed frequencies are harmonic, at Γ and transverse, with each degenerate set given once. Stability away from Γ wasn't calculated.", "The static permittivity is for a cell that keeps its shape, so it leaves out any part from a piezoelectric strain.", "The remaining notes are on the crystal's structure and ground state.", "The gap in r²SCAN is typically 20 to 30% too narrow, by our tests."], "caution": "The crystal's structure or ground state is in some doubt; see the notes after the results.", "structure": {"cell": {"a": 5.811, "c": 8.202}, "sites": [["Mg", "4c", 0.2501, 0.2501, 0.375], ["Ga", "4a", 0, 0.2557, 0], ["Al", "4b", 0.5, 0.2559, 0], ["O", "8d", 0.0301, 0.258, 0.7579], ["O", "8d", 0.2581, 0.4798, 0.9835]], "relaxed_in": "r²SCAN", "starting_structure": "a calculated one from the Open Quantum Materials Database"}, "values": {"static_permittivity": 8.79, "electronic_permittivity": 3.17, "ionic_permittivity": 5.61, "refractive_index": 1.78, "principal_refractive_indices": [1.782, 1.782, 1.782], "birefringence": 0.0, "reflectance_below_the_gap": 0.079, "electronic_polarisability_Å3_per_formula_unit": 6.95, "static_permittivity_tensor": [[8.79, 0, 0], [0, 8.79, 0], [0, 0, 8.79]], "electronic_permittivity_tensor": [[3.17, 0, 0], [0, 3.17, 0], [0, 0, 3.17]], "born_charges_e": [{"site": "Mg", "mean": 2.08, "tensor": [[2.08, 0, -0.06], [0, 2.08, 0.06], [0.04, -0.04, 2.08]]}, {"site": "Ga", "mean": 2.97, "tensor": [[3.26, 0, -0.46], [0, 2.66, 0], [-0.52, 0, 2.99]]}, {"site": "Al", "mean": 2.81, "tensor": [[3.23, 0, 0.53], [0, 2.41, 0], [0.47, 0, 2.79]]}, {"site": "O1", "mean": -1.97, "tensor": [[-1.92, 0.05, 0], [0.04, -1.98, 0.01], [0.03, 0, -2.01]]}, {"site": "O2", "mean": -1.96, "tensor": [[-1.98, -0.04, -0.02], [-0.05, -1.99, 0.03], [-0.01, 0, -1.92]]}], "infrared_active_frequencies_cm-1": [152, 166, 231, 243, 258, 286, 296, 307, 318, 321, 323, 335, 351, 388, 388, 417, 430, 467, 474, 502, 509, 516, 523, 538, 606, 611, 626, 638, 641, 671, 751], "permittivity_that_each_adds": [0.0, 0.01, 0.05, 0.02, 0.05, 0.0, 0.02, 0.0, 0.2, 0.04, 0.1, 0.03, 0.19, 0.0, 1.54, 0.81, 0.2, 0.79, 0.51, 0.11, 0.26, 0.03, 0.04, 0.0, 0.29, 0.0, 0.19, 0.09, 0.0, 0.04, 0.0], "other_optical_frequencies_cm-1": [147, 153, 178, 229, 254, 272, 294, 306, 347, 376, 377, 404, 413, 419, 420, 425, 438, 438, 537, 571, 573, 577, 603, 605, 614, 624, 629, 640, 716, 735], "highest_polar_longitudinal_frequency_cm-1": 785}, "ground_state": {"method": "r²SCAN", "program": "dft", "energy_above_hull_meV_per_atom": 30, "magnetic_order": "none"}, "notes_on_the_results": {"notes": ["Of the 5.61 that the ions add to the mean permittivity, 1.54 comes from the vibration at 388 cm⁻¹ (kinetic energy 45% O, 28% Ga, 17% Mg and 10% Al), 0.81 from that at 417 cm⁻¹ (64% O, 15% Mg, 11% Ga and 10% Al) and 0.79 from that at 467 cm⁻¹ (52% Al and 45% O). The lowest vibration that adds 0.1 or more is at 318 cm⁻¹ (53% O, 24% Al and 17% Ga), and adds 0.20. The polar vibrations' mean frequency, weighted by what each adds and taken over inverse squares, is 421 cm⁻¹.", "The lowest optical vibration's kinetic energy is 66% Ga, 20% O and 11% Al, and the highest one's 85% O and 11% Mg.", "The remaining notes are on the crystal's structure and ground state.", "The crystal lies 30 meV per atom above another structure of this formula, one from OQMD in space group P4_122 too but with its atoms arranged differently."]}, "run_times": {"this_property": ["r²SCAN DFPT Γ-point phonons, permittivity and Born charges with their ground state (28 atoms, 36 k-points, further k-points of its own for the field's response): 1.9 min on 16 vCPUs (Intel Xeon)."]}}